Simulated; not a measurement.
{"formula": "C8H8Cl2CoN2S2", "space_group": "C2/c", "property": "lattice thermal conductivity", "of": {"temperature_K": 600}, "method": {"name": "the phonons' Boltzmann equation with three-phonon, four-phonon and isotope scattering but none by spins, and wave-like tunnelling between branches, on forces from r²SCAN+rVV10", "program": "The DFT code, phono3py 4.13 and FourPhonon 1.3, with our own scripts for the force constants", "known_error": "In our tests near 300 K, some in PBEsol, crystals that were too anharmonic for this method or had imaginary modes came out at 0.3 to 4 times the measured value."}, "notes": ["The forces are those of the ferromagnetic state that was calculated, at 0 K. Heat that the spins carry is left out, and so is their scattering of phonons. That scattering would lower the lattice's part, above all where the spins are disordered. In our test at 300 K, MnF₂, MnO and MnTe, and NiO and Fe₂O₃ with a U, came out at 0.7 to 1.4 times their measured conductivities, but Cr₂O₃ at 3.4 times.", "Wavevectors q are in the reciprocal axes of the conventional cell.", "The remaining notes are on the crystal's structure and ground state.", "Without a U, the gap in r²SCAN+rVV10 of a compound with moments on an open d shell can be several times too narrow.", "r²SCAN+rVV10 can choose the wrong magnetic order, or give one to a crystal that really has none."], "caution": "Some of these results are doubtful; see the notes after them.", "structure": {"cell": {"a": 10.34, "b": 15.389, "c": 7.285, "beta": 102.85}, "sites": [["N", "8f", 0.2458, 0.1592, 0.1316], ["H", "4e", 0, 0.3266, 0.25], ["H", "4e", 0, 0.6482, 0.25], ["H", "8f", 0.1572, 0.1892, 0.0828], ["H", "8f", 0.2004, 0.4063, 0.41], ["H", "8f", 0.1906, 0.3122, 0.7577], ["Co", "4e", 0, 0.8744, 0.25], ["C", "4e", 0, 0.3969, 0.25], ["C", "4e", 0, 0.5778, 0.25], ["C", "8f", 0.1123, 0.4417, 0.3409], ["C", "8f", 0.1142, 0.4674, 0.838], ["C", "8f", 0.2369, 0.4206, 0.9246], ["S", "8f", 0.1487, 0.0284, 0.907], ["Cl", "8f", 0.0762, 0.2123, 0.5499]], "relaxed_in": "r²SCAN+rVV10", "starting_structure": "a measured one from the Crystallography Open Database"}, "values": {"conductivity_W_per_m_K": null}, "ground_state": {"method": "r²SCAN+rVV10", "program": "dft", "energy_above_hull_meV_per_atom": 228, "magnetic_order": "ferromagnetic", "kind_of_order_is_decided_in_this_method": false}, "notes_on_the_results": {"notes": ["The conductivity isn't settled, since the calculation gives its phonons a mean width of 21.7% of their frequencies, counting none as over 100%, which is too wide for the method, whose limit is 8%. That width may be the method's error, since the crystal has stiff bonds, with phonons up to 3490 cm⁻¹, and where such bonds swing, as in a molecular ion, this method can overstate four-phonon scattering. Without four-phonon scattering, whose calculated rates are unsure once they are so high, the mean width would be 3.3%. The fitted force constants give no imaginary phonon.", "Much of the heat would pass by tunnelling between modes, which this method overestimates in a crystal of weakly bound layers, chains or molecules. The solution itself came to 1.36 W/(m K), as a mean over directions. That and the figures below may be far off, and count as no values. In our tests, crystals that were too anharmonic mostly came out at 0.4 to 0.9 times their measured conductivities, but CuI at 4 times. The force constants were fitted to the forces in 70 randomly displaced supercells, with Born charges found by perturbation theory with PBEsol+U, on the crystal as relaxed in that, with a U of 3.32 eV on Co.", "By direction, the solution came to 1.47 W/(m K) along a, 1.68 along b and 0.57 along c, and its principal values are 0.27, 1.68 and 2.13. The lowest lies 24° from c. The lowest isn't settled, since much of it is tunnelling between modes, which this method overestimates across weakly bound layers or chains. The middle principal value, 1.68, may be too high, since 91% of it is tunnelling between modes, which this method overestimates across weakly bound chains or molecules.", "The heat capacity is 2.29 MJ/(m³ K). In displacements as large as classical thermal motion's, the cubic forces are 18% of the harmonic ones. The strongest bonds set that figure, which says little of a loosely held atom. Over all the modes, most of which carry little heat, the phonons' widths are on average 21.7% of their frequencies, and would be 3.3% without four-phonon scattering. Four-phonon collisions make 46% of the scattering of those that carry the heat.", "Half of the heat is carried by phonons below 40 cm⁻¹, and nine tenths below 291, in a spectrum that reaches 3490 and whose widest gap runs from 1660 to 3168. Half is carried by free paths of over 3.8 nm, in modes that hold 0.62% of the heat capacity. Half is carried by phonons that are faster than 2.0 km/s, and half by those that live longer than 1.5 ps. These medians follow whichever modes still carry the heat, so more scattering can raise them.", "By frequency, in steps of 50 cm⁻¹ from zero, the shares of the heat are 68, 9, 8, 4, 2, 1 and 4%, with 5% above 350. By branch, counted from the lowest at each wavevector, the first 6 carry 18, 27, 23, 2, 1 and 1%, and the other 132 together 27%.", "These are the 8 modes with the largest shares of the heat on this mesh of 90 wavevectors, each with its number of equivalent wavevectors, its frequency, speed and lifetime, and their joint share: branch 3 at q = (0, 0, 1/5), ×2, 46 cm⁻¹, 5.9 km/s, 2.2 ps, 8.9%; branch 3 at q = (1/3, 0, −1/5), ×2, 38 cm⁻¹, 5.0 km/s, 1.2 ps, 4.0%; branch 2 at q = (0, 1/3, 0), ×2, 16 cm⁻¹, 2.1 km/s, 10 ps, 3.7%; branch 2 at q = (0, 1/3, 1/5), ×4, 29 cm⁻¹, 2.1 km/s, 3.7 ps, 3.1%; branch 3 at q = (1/3, 1/3, −1/5), ×4, 40 cm⁻¹, 3.8 km/s, 1.00 ps, 3.0%; branch 2 at q = (0, 0, 1/5), ×2, 20 cm⁻¹, 2.3 km/s, 5.0 ps, 3.0%; branch 2 at q = (1/3, 0, 0), ×2, 24 cm⁻¹, 2.6 km/s, 2.9 ps, 2.9%; branch 1 at q = (1/3, 0, 0), ×2, 23 cm⁻¹, 2.1 km/s, 4.5 ps, 2.8%. The modes nearest Γ also stand for the longer waves that the mesh misses, so their shares, and those of the lowest frequencies, depend on the mesh. The four-phonon rates are sampled at random, so the lifetime and share of a mode that is scattered mostly that way can be far off.", "It would be 23% higher without four-phonon scattering, the same with one isotope of each element, and the same by relaxation times. Tunnelling between modes gives 81% of it, or 1.1 W/(m K), which is left out of the shares of the heat above. Our own correction for the longest sound waves, which phono3py's mesh samples poorly, gives 4% of the conductivity. In grains of 100 nm, whose walls scatter every phonon, it is 1.34 W/(m K), or 99% as much. That includes 1.1 W/(m K) of tunnelling, which was calculated again with the walls' scattering added to the modes' widths. Of the heat in those grains, tunnelling aside, half is carried below 40 cm⁻¹ and nine tenths below 296, and the lowest three branches carry 66%. Tunnelling isn't calculated again for the mean values without four-phonon scattering and with one isotope of each element, but is held at 1.1 W/(m K).", "By the fitted force constants, the lowest optical mode at Γ is 55 cm⁻¹, with 54% of its kinetic energy on Cl and 34% on Co; and the lowest mode of the waves that double the cell, at q = (1/2, 1/2, 1/2), is 23 cm⁻¹, with 26% of its kinetic energy on Cl, 24% on C, 20% on Co, 16% on S and 12% on N. Under 40 cm⁻¹ the fit can be off by tens of cm⁻¹, and can hide a weak instability. A mode can be low because its atoms are heavy, so these shares needn't show which atom is held most loosely.", "At 600 K its phonons are strongly damped. Heat then also shifts their frequencies, which is left out, and can change the value by a third or more. The widths and the four-phonon share may be too high, and the conductivity too low, since the crystal has stiff bonds, with phonons up to 3490 cm⁻¹, and where such bonds swing, as in a molecular ion, this method can overstate four-phonon scattering. Hydrogen's zero-point motion is large, and its effect on the force constants is left out. In our test, r²SCAN gave LiH 1.5 times its measured conductivity, and NaH 3 times a pressed pellet's.", "In its harmonic spectrum, by frozen waves, a mode at Γ or on the zone's boundary is too soft, beside the calculation's noise, to be sure of its frequency or that it's real.", "The remaining notes are on the crystal's structure and ground state.", "Its volume ends 5% smaller than in the measured structure from which it began. The calculation leaves out thermal and zero-point expansion.", "The magnetic order is undecided, since the lowest states are too close to rank with confidence.", "The gap depends on the order: in r²SCAN+rVV10 and on the same k-points, another state, with opposed spins and no net moment, has a gap that is 0.05 eV wider."]}, "run_times": {"this_property": ["Drawing of randomly displaced supercells: 5 s on 4 vCPUs (AMD EPYC).", "r²SCAN+rVV10 single point, 74 runs (spin-polarised): from 17 s (138 atoms, 4 k-points) to 3.3 min (230 atoms, 6 k-points) on 16 vCPUs, summing to 66 min.", "PBEsol+U single point, 2 runs (46 atoms, 24 k-points, spin-polarised): 9 to 12 s each on 16 vCPUs (AMD EPYC).", "PBEsol+U search for the lowest filling of the orbitals (46 atoms, 6 k-points, spin-polarised, light settings): 78 s on 4 vCPUs (Intel Xeon).", "PBEsol+U relaxation, 3 runs (46 atoms, spin-polarised): from 11 s (18 k-points, 2 steps) to 51 s (24 k-points, 16 steps) on 16 vCPUs (AMD EPYC), summing to 1.7 min.", "PBEsol+U single point with band energies, 3 runs (46 atoms, 80 k-points, spin-polarised): from 32 s (bands at 46 k-points) to 43 s (bands at 25 k-points) on 16 vCPUs, summing to 1.9 min.", "PBEsol+U DFPT permittivity and Born charges with their ground state (46 atoms, 24 k-points, further k-points of its own for the field's response, spin-polarised): 2.5 min on 16 vCPUs (Intel Xeon).", "phono3py and FourPhonon, phonon Boltzmann transport with three-phonon scattering and randomly sampled four-phonon processes, after a fit of force constants to given forces (46 atoms, 90 three-phonon q-points): 18 min on 16 vCPUs (Intel Xeon).", "Together these used 24 vCPU-hours."]}}